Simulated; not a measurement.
{"formula": "BiNiIn2S6", "space_group": "P2_1/m", "property": "orbital make-up of the electronic states", "method": {"name": "r²SCAN+rVV10, with Löwdin's projections of the states", "program": "our DFT code", "known_error": "In our tests on 61 crystals, our DFT code and VASP agreed within 0.05 eV on a centre and 1 point on a share nine times in ten, but another choice of orbitals often changes a share by 10 to 60% of itself, and typically moves a centre by 0.1 eV, or by 0.3 for an early metal's d and 0.7 for a metal's p."}, "notes": ["Our DFT code projects the states on free atoms' orbitals, made orthogonal by Löwdin's method, and our own script averages over energy, so counts and shares are approximate.", "A shell's centre is the mean energy of the middle 80% of its filled states, over all its element's atoms, and its marks are the means around their 10% and 90% points. Its count includes its share of the bonds, so a formally empty shell has one too.", "Energies are from the valence-band top, and states are counted down to −12 eV, or −17 for Bi 6s, Bi 6p, In 5s, In 5p and S 3p. A shell may have gaps between its marks, so its centre is a mean and needn't be a level. Weight in a distant band can pull a mark far out, and the centre too.", "The shares of the highest filled and the lowest empty state are means over any states that are degenerate with them. Those within 0.3 eV can differ, since a flatter band nearby can outweigh that state.", "The rest of the states lies in shells that aren't named, such as most elements' outer s, or in no orbital, as between the atoms. Most metals' empty p shells aren't projected on, so their neighbours' counts and shares take in part of that weight.", "These states are calculated without spin–orbit coupling, which would split Bi 6p and In 5p.", "The remaining notes are on the crystal's structure and ground state.", "r²SCAN's large moments can open a gap in a chalcogenide or pnictide of Fe, Co or Ni that is really a metal, as FeSe is, though a real gap may also be over twice as wide.", "r²SCAN+rVV10 can choose the wrong magnetic order, or give one to a crystal that really has none."], "caution": "The crystal's structure or ground state is in some doubt; see the notes after the results.", "values": {"filled_shells": {"Bi 6s": {"electrons_per_atom": 1.9, "centre_eV": -10.08, "lower_mark_eV": -13.8, "upper_mark_eV": -3.8}, "Bi 6p": {"electrons_per_atom": 2.2, "centre_eV": null, "lower_mark_eV": null, "upper_mark_eV": -1.8}, "Ni 3d": {"electrons_per_atom": 8.5, "centre_eV": -2.36, "lower_mark_eV": -4.1, "upper_mark_eV": -0.7}, "In 5s": {"electrons_per_atom": 0.9, "centre_eV": -6.17, "lower_mark_eV": -13.1, "upper_mark_eV": -2.8}, "In 5p": {"electrons_per_atom": 1.6, "centre_eV": null, "lower_mark_eV": null, "upper_mark_eV": -1.5}, "S 3p": {"electrons_per_atom": 4.6, "centre_eV": -2.48, "lower_mark_eV": -5.1, "upper_mark_eV": -0.6}}, "shares_within_0.3_eV_of_the_valence_band_top_percent": {"S 3p": 76, "Ni 3d": 19, "In 5p": 1, "the rest": 3}, "shares_within_0.3_eV_of_the_conduction_band_bottom_percent": {"Ni 3d": 52, "S 3p": 42, "In 5p": 1, "In 5s": 1, "the rest": 5}, "shares_of_the_highest_filled_state_percent": {"S 3p": 73, "Ni 3d": 21, "In 5p": 2, "Bi 6s": 1, "In 5s": 1, "the rest": 3}, "shares_of_the_lowest_empty_state_percent": {"Ni 3d": 54, "S 3p": 40, "In 5s": 1, "In 5p": 1, "the rest": 5}}, "structure": {"cell": {"a": 11.292, "b": 3.79, "c": 12.317, "beta": 115.08}, "sites": [["Bi", "2e", 0.1008, 0.25, 0.3925], ["Ni", "2e", 0.5872, 0.25, 0.893], ["In", "2e", 0.224, 0.25, 0.7743], ["In", "2e", 0.4626, 0.25, 0.3616], ["S", "2e", 0.3221, 0.25, 0.1301], ["S", "2e", 0.4296, 0.25, 0.7134], ["S", "2e", 0.654, 0.25, 0.5756], ["S", "2e", 0.6567, 0.25, 0.0849], ["S", "2e", 0.8676, 0.25, 0.3964], ["S", "2e", 0.9951, 0.25, 0.7742]], "relaxed_in": "r²SCAN+rVV10", "starting_structure": "a calculated one from the Open Quantum Materials Database"}, "ground_state": {"method": "r²SCAN+rVV10", "program": "our DFT code", "energy_above_hull_meV_per_atom": 127, "magnetic_order": "antiferromagnetic"}, "notes_on_the_results": {"notes": ["Part of Bi 6p lies far down, among the s bands, which pull its lower mark down to −11.7 eV, and can pull its centre too, which comes out at −4.13 eV, so neither is given as a value.", "Part of In 5p lies far down, among the s bands, which pull its lower mark down to −13.3 eV, and can pull its centre too, which comes out at −6.53 eV, so neither is given as a value.", "The remaining notes are on the crystal's structure and ground state.", "The ground state's band edges weren't searched for again with spin–orbit coupling, so its gap with that may be too wide."]}, "run_times": {"this_property": ["Our DFT code, r²SCAN+rVV10 single point with density of states (40 atoms, 36 k-points, 240-point k-mesh for the density of states, spin-polarised): 6.6 min on 16 vCPUs (AMD EPYC)."]}}